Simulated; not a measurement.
{"formula": "ZnAs2", "space_group": "P2_1/c", "property": "point defect", "of": {"defect": "As vacancy", "site": ["As", "4e", 0.3852, 0.5759, 0.7194]}, "method": {"name": "HSE06 supercell at one k-point, with the atoms held where r²SCAN left them after a search in PBEsol, and corrected for its size", "program": "VASP 6.6.1, with our DFT code for the band gap and the permittivities, and pydefect 0.10.1 for the correction", "known_error": "This sort of defect wasn't checked systematically, but donors' levels deeper than 0.1 eV were 0.3 eV from measured ones on average, and anion vacancies' 0.5 eV."}, "caution": "Some of these results are doubtful; see the notes after them.", "values": {"host_band_gap_eV": 0.91, "stable_charges": [1, 0], "further_charges_may_be_stable": true, "transition_levels": [{"charges": "+1/0", "above_valence_band_eV": 0.42, "below_conduction_band_eV": 0.49}]}, "structure": {"cell": {"a": 9.274, "b": 7.69, "c": 8.015, "beta": 102.48}, "sites": [["Zn", "4e", 0.0817, 0.2493, 0.3946], ["Zn", "4e", 0.3888, 0.6002, 0.2232], ["As", "4e", 0.067, 0.7442, 0.8924], ["As", "4e", 0.2377, 0.5127, 0.4329], ["As", "4e", 0.2434, 0.5082, 0.9364], ["As", "4e", 0.3852, 0.5759, 0.7194]], "relaxed_in": "r²SCAN", "starting_structure": "a measured one from the Crystallography Open Database"}, "ground_state": {"method": "r²SCAN", "program": "our DFT code", "energy_above_hull_meV_per_atom": 0, "magnetic_order": "none"}, "notes_on_the_results": {"notes": ["Charges from +3 to −1 were calculated, in a supercell of 48 atoms whose images lie 10.9 Å apart. There, at one mean-value k-point, away from Γ, VASP relaxed 15 defect structures with PBEsol, and then, with r²SCAN, the best at each charge that the defect held. A relaxation stops, often at its first step in the second functional, once it is predicted to gain under 4 meV more in the first or 8 meV in the second, and that gain is counted. One that runs out of steps may have up to 50 meV left. The size correction (after Kumagai and Oba) uses a static permittivity of 11.2 to 12.5 by axis, from our DFT code's perturbation theory with r²SCAN. That functional gives this crystal a direct gap of only 0.52 eV, so the permittivity is a rough one, from a coarse k-mesh that avoids the points of high symmetry. Of three sites it is on the one that is lowest at a charge of +1, by 0.27 and 0.50 eV in PBEsol. Its other charges were started only there, and on another site its levels may differ. Of the four sites that As has, only three were calculated.", "VASP then ran HSE06 on two of the defect's structures and on the perfect cell, with the atoms held. Those are the states that were stable in r²SCAN or might become so, and the hybrid hasn't tested any other charge. The valence-band top is the perfect cell's highest level, moved by r²SCAN's step from its k-point to the true top, and the gap of 0.9 eV is HSE06's by our DFT code.", "As the Fermi level rises through the gap, the defect's charge seems to go from +1 to 0. (+1/0) lies 0.42 eV above the valence-band top and 0.49 eV below the conduction-band bottom. No negative state was found to be stable in the gap.", "Counting from the valence-band top, the study from r²SCAN's energies, in the same gap, has (+1/0) shallow, about 0.017 eV from the conduction-band bottom by a hydrogen-like model.", "At a charge of +1, its 2 nearest Zn (at first 2.45 to 2.49 Å away) move by 0.2 to 0.5 Å outwards, and its 2 nearest As (at first 2.45 Å away) move about 0.2 Å inwards. At a charge of 0, with one unpaired electron and 47% of the atoms' spin on two As, its 2 nearest Zn (at first 2.45 to 2.49 Å away) move by 0.2 to 0.5 Å outwards, and its 2 nearest As (at first 2.45 Å away) move about 0.2 Å inwards.", "The study in r²SCAN has these doubts, which the hybrid hasn't tested. A separate search, for the crystal's doping limits, found this defect lower, with a formation energy at the valence-band top of 2.38 eV at a charge of −1 and 3.73 eV at −2, though perhaps on another site. So a stable charge or a level may be missing or wrong here.", "The remaining notes are on the crystal's structure and ground state.", "At its size, the gap in r²SCAN is typically 20 to 40% too narrow, by our tests, and can be under half the real one."]}, "run_times": {"this_property": ["Our DFT code, r²SCAN single point (24 atoms, 3×3×3 k-mesh): 22 s on 4 vCPUs (AMD EPYC).", "Our DFT code, HSE06 single point with band energies (24 atoms, 30 k-points, bands at 2 k-points): 3.9 min on 32 vCPUs (AMD EPYC).", "Our DFT code, r²SCAN single point with band energies (24 atoms, 36 k-points, bands at 4 k-points): 10 s on 16 vCPUs (AMD EPYC).", "Our DFT code, r²SCAN DFPT permittivity and Born charges with their ground state (24 atoms, 18 k-points): 9.9 min on 16 vCPUs (AMD EPYC).", "Our DFT code, r²SCAN DFPT Γ-point phonons with their ground state (24 atoms, 18 k-points): 60 min on 16 vCPUs (AMD EPYC).", "pydefect, finite-size charge corrections, 15 runs: 2 to 3 s each on 4 vCPUs (AMD EPYC), summing to 33 s.", "Its runs, timed or not, include those on the perfect crystal, and the semilocal search for the defect's structures."]}}